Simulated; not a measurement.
{"material": "Ce(001) on B-ended ZrB₂(0001) (aluminium diboride structure)", "family": "metal films on borides", "design": {"metal": "Ce(001)", "substrate": "ZrB2(0001):B"}, "method": "The DFT code. r²SCAN+rVV10 with PAW at 450 eV, with spin where the film is Fe, Co, Ni or Cr. A film of four planes (six for Ga, Sb and Bi) is strained to share a cell with the ceramic's slab, usually of up to 140 atoms. PET-MAD picks the best of 16 placings, and DFT relaxes the ceramic's upper half and the film's two nearest planes, with the rest of the film rigid. Each material's crystal and surface energy were calculated once beforehand, and aren't among a design's timed runs.", "check_against_measurements": {"summary": "The work of adhesion was compared with published wetting, mostly read at second hand (Samsonov 1973, Passerone 2006 and 2007, and others). Nearly all is of liquid drops, whose works were divided by 0.78, the median ratio of the liquids' measured tensions to the calculated surface energies. On 18 pairs, changes were 1.21 J/m² off, against 1.36 for predicting none. All 18 were calculated to wet fully, though 13 were measured at over 90°, perhaps on oxidised faces. Each value is then twice the metal's surface energy, whatever the substrate. With one disputed pair, Cu on TiB₂, the method is no better than predicting no change. The height is unchecked. Those pairs are all on TiB₂, ZrB₂ and HfB₂, so the other borides are unchecked, as are films of Sb, Bi and compounds.", "properties": {"work of adhesion": {"bar": "missed, with an error in a change of 1.21 J/m² where at most 0.45 was allowed, and 55% of signs right where 80% were needed", "least_change_taken_as_resolved": "1.3 J/m²"}}}, "no_result": "A structure did not settle.", "run_times": ["search of a film's placings with PET-MAD (148 atoms): 84 s on 16 vCPUs (AMD EPYC).", "r²SCAN+rVV10 relaxation of a slab, 8 runs (40 to 148 atoms): 4,844 to 6,842 s each on 16 vCPUs (Intel Xeon).", "r²SCAN+rVV10 relaxation of a slab (108 atoms): 64 s on 16 vCPUs (Intel Xeon)."]}